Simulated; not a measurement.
{"material": "amorphous Al₅₃B₄₀Si₇ oxide", "nominal_atomic_percent": {"Al": 20.91, "B": 15.78, "O": 60.55, "Si": 2.76}, "how_its_cells_were_made": "The learned potential PET-MAD-S 1.6 cooled 6 melts of about 99 atoms (starting temperature 3400 to 3800 K) at 94 to 100 K/ps, with its pressure corrected to DFT's, to 45% of their starting temperature, and then to 300 K in a few ps. VASP, in r²SCAN+rVV10 without spin, then relaxed each glass's atoms and volume at 0 K. Springs kept the hot anions from pairing. So fast a quench leaves more disorder than a real glass has, and the composition may really crystallise or unmix.", "cell": "Number 5 of 6. One cell's values scatter about the glass's.", "atoms_in_the_cell": {"Al": 21, "B": 15, "O": 60, "Si": 3}, "structure": {"method": "A learned potential's quench, last relaxed in r²SCAN+rVV10 by our DFT code.", "cubic_cell_side_angstrom": 10.367, "positions_angstrom": {"Al": [[3.61, 0.59, 4.8], [1.06, 6.69, 2.03], [0.92, 2.44, 6.55], [10.24, 9.91, 6.14], [6.39, 8.67, 9.06], [0.08, 8.46, 8.88], [9.2, 1.58, 2.64], [5.75, 2.17, 4.16], [8.59, 7.24, 0.52], [6.34, 6.92, 5.87], [6.0, 5.33, 1.08], [8.71, 4.83, 2.0], [4.07, 7.81, 1.13], [5.86, 0.53, 6.99], [3.68, 2.62, 8.56], [1.5, 2.16, 1.21], [3.45, 3.66, 5.9], [10.34, 9.79, 1.27], [7.42, 5.7, 8.9], [3.87, 8.61, 6.49], [4.68, 7.07, 3.63]], "B": [[10.07, 8.89, 3.45], [3.78, 3.48, 0.77], [5.54, 9.65, 3.19], [2.0, 6.79, 9.69], [5.46, 4.85, 7.92], [9.0, 3.49, 8.12], [7.93, 0.98, 5.15], [2.59, 5.65, 3.91], [8.07, 9.06, 6.81], [5.83, 1.03, 9.63], [6.5, 4.88, 3.85], [5.88, 2.54, 1.38], [7.74, 8.5, 2.86], [1.8, 8.97, 4.98], [4.28, 7.46, 8.99]], "O": [[8.45, 1.74, 4.2], [6.2, 6.18, 4.28], [5.16, 7.46, 10.05], [1.47, 0.38, 0.93], [1.39, 9.59, 8.93], [2.3, 6.79, 0.71], [8.7, 3.13, 1.46], [0.53, 2.46, 2.74], [8.48, 2.64, 9.15], [0.62, 8.36, 2.4], [6.87, 9.45, 3.41], [3.11, 6.81, 8.83], [5.38, 1.51, 8.36], [9.83, 10.25, 2.93], [6.18, 5.83, 7.23], [3.33, 5.08, 4.87], [4.79, 8.24, 7.97], [7.02, 4.89, 2.58], [2.2, 8.39, 6.14], [7.68, 7.92, 6.19], [6.0, 2.04, 0.14], [9.46, 8.99, 7.46], [4.32, 10.31, 6.33], [5.84, 4.87, 9.24], [2.53, 9.78, 4.2], [1.22, 3.42, 5.1], [5.1, 3.77, 1.33], [9.83, 6.14, 1.44], [2.51, 2.85, 7.21], [9.24, 0.91, 0.85], [6.16, 3.84, 4.58], [1.51, 5.11, 3.15], [7.67, 5.57, 0.4], [3.08, 1.21, 9.45], [9.65, 8.66, 0.08], [9.81, 2.92, 7.23], [8.63, 4.79, 8.11], [4.6, 3.97, 7.34], [4.97, 0.42, 3.68], [4.8, 6.33, 1.92], [4.84, 7.76, 5.33], [1.0, 0.78, 6.17], [4.04, 2.3, 4.92], [0.49, 2.82, 10.33], [7.7, 7.46, 9.2], [3.39, 9.17, 0.27], [0.39, 8.84, 4.78], [3.0, 2.85, 1.66], [4.76, 8.64, 2.66], [8.54, 10.27, 5.76], [8.85, 8.17, 3.57], [6.06, 10.13, 9.93], [7.02, 9.69, 7.61], [3.52, 3.77, 9.87], [7.46, 7.98, 1.65], [0.78, 6.87, 9.15], [6.35, 2.07, 2.5], [6.64, 1.3, 5.59], [2.84, 6.91, 3.47], [9.46, 4.48, 3.59]], "Si": [[2.41, 10.25, 9.99], [0.52, 3.82, 3.72], [9.32, 2.39, 0.11]]}}, "density": {"method": "The volume that VASP's r²SCAN+rVV10 gave after the learned potential's quench.", "known_error": "It was 4% from the measured density (root mean square) in 45 oxide glasses and dense films.", "g_per_cm3": 2.64}, "thermal_conductivity": {"method": "Calculated by the harmonic theory of Allen and Feldman, in r²SCAN+rVV10 without spin, by our plane-wave PAW DFT code. That relaxed the cell's atoms again at its volume, to 0.003 eV/Å, and found its force constants by perturbation theory, at 500 eV and Γ. They were interpolated to 4×4×4 wavevectors, with the long-ranged forces of the Born charges. A mode's diffusivity sums its couplings to the others by the heat flux, and we gave that sum's delta function a Gaussian's standard deviation of 1.7 meV, which is four spacings of the lower half of the modes. The modes have Bose–Einstein statistics, and the structure is frozen at every temperature. Anharmonicity, the long free paths of sound waves, any electrons' heat and a film's interfaces are left out.", "known_error": "It usually reads low, and it failed its check on films. For about 55 bulk oxide glasses at room temperature, it gave a median 0.8 of the measured value, and 0.65 to 1.1 for eight in ten. About a quarter of those were measured as diffusivities, which we multiplied by our own heat capacities. For 19 oxide and nitride films the median was 0.8 too, but that range was 0.5 to 1.6, and it predicted the changes between one laboratory's films no better than assuming none. In–Zn and In–Ga–Zn oxides read 0.45 to 0.75, and no oxide of Hf or Zr could be checked. Other temperatures are nearly unchecked, and the cold values can be much lower still, as Si₃N₄'s was at 100 K.", "cautions": ["Some of these results are doubtful; see the notes after them."], "at_300_k_w_per_m_k": 1.06, "along_x_y_and_z_at_300_k_w_per_m_k": [1.05, 0.979, 1.17], "by_temperature_w_per_m_k": {"100 K": 0.485, "150 K": 0.702, "200 K": 0.861, "250 K": 0.978, "300 K": 1.06, "400 K": 1.18, "500 K": 1.25, "600 K": 1.29}, "notes_on_the_results": {"cautions": ["In this cell, some interpolated modes away from Γ are imaginary, and are left out."]}}, "dielectric_response": {"method": "Perturbation theory in r²SCAN+rVV10 by our DFT code, on a shifted 2×2×2 mesh, with the ions' part from the harmonic modes at Γ. One soft mode can dominate that part in a cell.", "known_error": "These weren't themselves checked against measurements. In 356 oxide cells both constants were a median 2% above those of a method in VASP, whose static constant erred by about 25% against measured oxides. That one was 1.6 to 1.8 times too high for five of nine films with much La or Zr, and only 0.4 to 0.6 of the four highest measured constants, those of Nb₂O₅, SrTa₂O₆, LaLuO₃ and a bismuth borate.", "electronic_dielectric_constant": 2.53, "static_dielectric_constant": 6.58, "mean_born_charges_e": {"Al": 2.8, "B": 2.22, "O": -1.69, "Si": 3.01}}, "run_times": ["r²SCAN+rVV10 relaxation, perturbation theory with a field and Allen–Feldman sums in our DFT code (99 atoms): 343 s on 16 vCPUs (AMD EPYC)."]}